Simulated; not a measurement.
{"formula": "FeRh4Al3", "space_group": "P4/mmm", "property": "Bader charges", "method": {"name": "r²SCAN, with Bader's analysis of the density", "program": "our DFT code", "known_error": "In our tests on over 100 crystals, our DFT code's and VASP's mean charges of an element differed by 0.01 e in the median, and by about 0.3 e at most, in perchlorates, where our DFT code's match a calculation with all the electrons."}, "notes": ["Sites are numbered by element in the order of the structure's list, and are given only where an element's atoms differ by 0.05 e or more.", "A Bader charge is not an oxidation state: in a salt it's usually smaller, and in an alloy it also counts how the atoms share the space.", "Our own script averages the atoms' charges, and gives any maximum of the density on a bond between two like atoms of a non-metal or metalloid to those atoms.", "Electrons between the atoms, as in an electride, count as an atom's unless the density has a maximum there.", "The remaining notes are on the crystal's structure and ground state.", "r²SCAN puts the magnetic metals Cr, Fe and Co too low in energy beside many of their compounds, so one that has been made can seem unstable, most of all where that element is among its competing phases.", "r²SCAN can give a metal moments that are too large, or that the real one lacks, and can choose the wrong order."], "caution": "The crystal's structure or ground state is in some doubt; see the notes after the results.", "values": {"mean_charges_e": {"Fe": 0.73, "Rh": -1.72, "Al": 2.05}, "charges_of_unlike_sites_e": {"Al1": 2.06, "Al2": 2.01, "Al3": 2.08}, "mean_basin_volumes_Å3": {"Fe": 9.9, "Rh": 20.1, "Al": 5.2}}, "structure": {"cell": {"a": 4.216, "c": 5.965}, "sites": [["Fe", "1a", 0, 0, 0], ["Rh", "4i", 0, 0.5, 0.2506], ["Al", "1b", 0, 0, 0.5], ["Al", "1c", 0.5, 0.5, 0], ["Al", "1d", 0.5, 0.5, 0.5]], "relaxed_in": "r²SCAN", "starting_structure": "a calculated one from the Alexandria database"}, "ground_state": {"method": "r²SCAN", "program": "our DFT code", "energy_above_hull_meV_per_atom": 6, "magnetic_order": "antiferromagnetic"}, "notes_on_the_results": {"notes": ["The remaining notes are on the crystal's structure and ground state.", "The crystal lies 6 meV per atom above another structure of this formula, one from our own calculations in space group Im-3m."]}, "run_times": {"this_property": ["Our DFT code, r²SCAN single point with Bader charges (16 atoms, 432 k-points, spin-polarised): 24 s on 16 vCPUs (AMD EPYC)."]}}